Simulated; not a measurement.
{"material": "amorphous Hf₆₄Zr₃₆ oxide", "family": "amorphous high-κ oxides", "design": {"base": "Zr", "second": "Hf", "second_percent": 64, "third": null, "third_percent": 0, "fourth": null, "fourth_percent": 0, "nitrogen": 0}, "nominal_atomic_percent": {"Hf": 21.33, "O": 66.67, "Zr": 12.0}, "method": "One cell of this glass, which learned potentials quenched from the melt and DFT then relaxed. One cell's values scatter about the glass's. Springs kept the hot anions from pairing. So fast a quench leaves more disorder than a real glass has, and the composition may really crystallise or unmix. VASP then calculated the cells in r²SCAN+rVV10 at one k-point, without spin. A learned potential proposes how the ions follow a strain or a field, and directions in which it slides are pinned. That can leave one cell's modulus a fifth too high. The moduli are Voigt's averages, an upper bound. Neighbours are counted within 1.32 times the cation's usual distance to its three nearest anions, and their means are over the cations. The mean bond length averages each kind of bond's median. The formation energy is from the elements' crystals and molecules, with no correction. The electrons' responses are plain r²SCAN's. The spectrum is of independent electrons on a finer mesh, with the empty bands raised by HSE06's shift. Tauc's line is fitted where α is 30,000 to 200,000 per cm, and no gap is given where it ends well below the cells' lowest transitions. The index is at 633 nm, from ε∞ in a finite field, with that spectrum's dispersion.", "check_against_measurements": {"summary": "Against measurements on dense films and bulk glasses of oxides and oxynitrides, this method's mean error, and its root-mean-square error in a change, were: density 1% low and 5% (45 cases); Young's modulus 18% low and 21% (29 cases); index 1% high and 3% (34 cases); dielectric constant κ 3% low and 37% (76 cases); Tauc gap 13% low and 23% (31 cases, and 1 with no value). Over amorphous materials of all sorts, they were 1% high and 2% for 50 bond lengths, and 1% high and 13% for 53 coordination numbers. No formation energy or thermal conductivity was compared.", "properties": {"density": {"bar": "met", "least_change_taken_as_resolved": "12%"}, "Young's modulus": {"bar": "missed, with an error in a change of 21% (23% among films), against a bar of 11% and 64% for predicting no change", "least_change_taken_as_resolved": "26%"}, "refractive index": {"bar": "missed, with an error in a change of 4.1% among films, against a bar of 3.5% and 19% for predicting no change", "least_change_taken_as_resolved": "7%"}, "dielectric constant κ": {"bar": "missed, with an error in a change of 37% (45% among films), against a bar of 15% and 90% for predicting no change", "least_change_taken_as_resolved": "57%"}, "Tauc gap": {"bar": "missed, with an error in a change of 23%, against a bar of 9% and 39% for predicting no change", "least_change_taken_as_resolved": "26%"}, "mean bond length": {"bar": "missed, with an error in a change of 2.7% among films, against a bar of 2% and 22% for predicting no change", "least_change_taken_as_resolved": "4%"}, "mean coordination number": {"bar": "missed, with an error in a change of 13% (15% among films), against a bar of 10% and 69% for predicting no change", "least_change_taken_as_resolved": "17%"}}}, "known_limit": "In the comparison with measurements, five of nine films with much La or Zr had a calculated κ of 1.6 to 1.8 times the measured one, though two of LaLuO₃ had a third too little. So a rise in κ that comes from adding either may not be real.", "atoms_in_the_cell": {"Hf": 21, "O": 66, "Zr": 12}, "density_g_per_cm3": 8.089, "youngs_modulus_gpa": 172.267, "mean_coordination": 6.273, "mean_bond_length_angstrom": 2.116, "formation_energy_ev_per_atom": -3.705, "static_dielectric_constant": 21.056, "refractive_index": 2.144, "tauc_gap_ev": 5.209, "bulk_modulus_gpa": 155.06, "shear_modulus_gpa": 65.509, "electronic_dielectric_constant": 4.454, "hse06_gap_between_levels_at_gamma_ev": 4.894, "failures": [], "structure_from_the_learned_potential": {"cubic_cell_side_angstrom": 10.671, "positions_angstrom": {"Hf": [[9.506, 0.508, 1.558], [9.48, 4.822, 5.691], [7.556, 6.966, 9.985], [4.449, 4.575, 5.675], [6.899, 0.186, 6.468], [6.802, 3.631, 8.207], [4.076, 6.489, 8.32], [8.633, 9.76, 9.038], [4.721, 7.665, 4.002], [3.95, 1.867, 10.257], [4.605, 9.823, 8.399], [7.792, 5.781, 2.746], [8.335, 8.588, 3.957], [2.79, 2.771, 3.042], [9.981, 1.743, 7.857], [10.265, 3.499, 2.836], [4.387, 7.922, 0.736], [0.106, 6.875, 8.331], [6.439, 10.323, 1.054], [2.287, 4.751, 0.167], [7.171, 6.993, 6.605]], "O": [[4.244, 5.908, 10.528], [1.029, 8.032, 2.963], [6.67, 7.308, 3.447], [10.397, 0.163, 9.182], [7.043, 8.811, 5.624], [6.233, 8.491, 0.092], [9.115, 7.349, 2.477], [4.893, 0.025, 10.426], [8.065, 9.961, 2.403], [3.003, 5.615, 6.853], [1.038, 2.531, 4.021], [0.657, 8.188, 9.698], [4.757, 10.583, 6.283], [0.076, 5.063, 7.256], [1.448, 3.983, 1.958], [7.421, 4.838, 9.862], [2.827, 7.09, 4.779], [5.186, 9.253, 2.424], [6.661, 0.741, 4.559], [3.838, 3.448, 1.17], [3.306, 4.533, 3.943], [5.986, 3.54, 4.94], [7.883, 5.014, 6.964], [2.147, 1.087, 10.545], [1.438, 6.349, 1.148], [4.108, 1.203, 8.357], [9.719, 2.588, 5.974], [6.604, 4.026, 2.245], [3.908, 6.804, 2.427], [9.65, 6.174, 10.046], [5.809, 2.904, 9.961], [8.68, 6.686, 5.145], [3.236, 3.21, 6.585], [0.748, 7.899, 6.78], [8.802, 8.468, 10.596], [9.573, 9.85, 4.764], [2.009, 5.99, 9.046], [2.717, 9.109, 0.855], [0.227, 9.75, 0.968], [2.46, 10.035, 7.921], [5.225, 4.738, 7.703], [9.324, 4.893, 1.635], [1.248, 2.09, 7.581], [5.48, 6.397, 5.525], [5.936, 1.298, 2.252], [8.875, 0.176, 7.184], [9.862, 2.443, 1.013], [6.204, 7.01, 8.438], [8.801, 2.919, 8.868], [0.671, 3.963, 9.802], [4.051, 8.162, 7.053], [8.064, 0.33, 10.647], [1.563, 0.04, 5.556], [8.719, 7.775, 8.074], [3.158, 3.593, 9.353], [6.667, 9.879, 8.294], [3.825, 8.256, 9.48], [6.765, 1.989, 7.18], [0.426, 0.4, 2.911], [0.247, 5.152, 4.142], [9.053, 1.767, 3.319], [3.751, 1.801, 4.649], [8.512, 4.158, 3.968], [3.235, 0.832, 2.426], [3.418, 9.379, 4.181], [6.727, 6.23, 1.055]], "Zr": [[1.574, 10.026, 9.819], [4.754, 0.291, 3.798], [9.467, 4.108, 10.409], [1.855, 6.12, 3.293], [1.909, 4.135, 7.84], [2.337, 8.738, 6.083], [3.018, 1.247, 6.608], [10.508, 0.906, 4.806], [10.538, 7.68, 0.973], [5.663, 4.468, 0.543], [7.053, 2.566, 3.642], [1.927, 9.815, 2.542]]}}, "structure_relaxed_by_dft": {"cubic_cell_side_angstrom": 10.659, "positions_angstrom": {"Hf": [[9.507, 0.513, 1.554], [9.462, 4.807, 5.693], [7.534, 6.97, 9.963], [4.445, 4.566, 5.677], [6.908, 0.177, 6.444], [6.788, 3.616, 8.201], [4.064, 6.489, 8.308], [8.663, 9.742, 9.014], [4.718, 7.664, 4.007], [3.957, 1.853, 10.264], [4.633, 9.813, 8.389], [7.776, 5.769, 2.735], [8.319, 8.571, 3.954], [2.789, 2.776, 3.038], [9.974, 1.759, 7.864], [10.258, 3.506, 2.841], [4.361, 7.913, 0.736], [0.103, 6.844, 8.335], [6.462, 10.291, 1.039], [2.28, 4.749, 0.165], [7.155, 6.974, 6.598]], "O": [[4.226, 5.91, 10.51], [1.023, 8.025, 2.976], [6.658, 7.296, 3.44], [10.413, 0.168, 9.155], [7.01, 8.795, 5.605], [6.208, 8.468, 0.081], [9.102, 7.338, 2.48], [4.891, 0.007, 10.415], [8.066, 9.948, 2.395], [2.992, 5.611, 6.846], [1.03, 2.52, 4.003], [0.625, 8.192, 9.676], [4.779, 10.574, 6.295], [0.074, 5.044, 7.25], [1.452, 4.001, 1.963], [7.398, 4.845, 9.857], [2.831, 7.084, 4.779], [5.183, 9.237, 2.418], [6.66, 0.736, 4.535], [3.832, 3.445, 1.175], [3.291, 4.527, 3.956], [5.976, 3.542, 4.916], [7.87, 5.013, 6.973], [2.144, 1.082, 10.515], [1.43, 6.353, 1.139], [4.111, 1.193, 8.363], [9.685, 2.603, 5.968], [6.612, 4.004, 2.224], [3.911, 6.79, 2.429], [9.63, 6.169, 10.038], [5.801, 2.9, 9.941], [8.662, 6.68, 5.143], [3.276, 3.194, 6.605], [0.74, 7.876, 6.784], [8.777, 8.466, 10.598], [9.528, 9.848, 4.782], [1.995, 5.979, 9.038], [2.698, 9.093, 0.872], [0.233, 9.745, 0.967], [2.476, 10.03, 7.895], [5.22, 4.743, 7.699], [9.321, 4.902, 1.639], [1.243, 2.094, 7.528], [5.472, 6.386, 5.518], [5.932, 1.281, 2.218], [8.88, 0.203, 7.17], [9.87, 2.45, 1.017], [6.176, 7.018, 8.426], [8.77, 2.917, 8.866], [0.661, 3.955, 9.79], [4.055, 8.155, 7.04], [8.072, 0.328, 10.62], [1.556, 0.026, 5.539], [8.695, 7.754, 8.075], [3.151, 3.581, 9.352], [6.692, 9.871, 8.281], [3.795, 8.263, 9.47], [6.754, 1.991, 7.145], [0.403, 0.383, 2.926], [0.247, 5.146, 4.151], [9.046, 1.769, 3.309], [3.744, 1.789, 4.635], [8.502, 4.156, 3.966], [3.224, 0.841, 2.403], [3.42, 9.379, 4.177], [6.708, 6.227, 1.058]], "Zr": [[1.599, 9.995, 9.802], [4.758, 0.292, 3.767], [9.445, 4.105, 10.406], [1.854, 6.113, 3.295], [1.912, 4.119, 7.831], [2.327, 8.72, 6.08], [3.029, 1.235, 6.6], [10.484, 0.91, 4.825], [10.513, 7.677, 0.979], [5.66, 4.474, 0.539], [7.056, 2.556, 3.63], [1.919, 9.811, 2.562]]}}, "run_times": ["melt and quench on the learned potential PET-MAD-S 1.6, 6 runs (99 to 102 atoms): 6,183 to 7,429 s each on 4 vCPUs (AMD EPYC).", "r²SCAN+rVV10 relaxation in VASP, 6 runs (99 to 102 atoms): 287 to 1,202 s each on 16 vCPUs (AMD EPYC, Intel Xeon).", "r²SCAN response to a field in VASP, 4 runs (99 to 102 atoms): 1,475 to 4,545 s each on 16 vCPUs (AMD EPYC).", "r²SCAN+rVV10 force constants in VASP, 4 runs (99 to 102 atoms): 515 to 821 s each on 16 vCPUs (AMD EPYC, Intel Xeon).", "r²SCAN+rVV10 elastic constants in VASP, 6 runs (99 to 102 atoms): 889 to 1,185 s each on 16 vCPUs (AMD EPYC, Intel Xeon).", "HSE06 levels in VASP, 4 runs (99 to 102 atoms): 216 to 321 s each on 16 vCPUs (AMD EPYC).", "r²SCAN optical spectrum in VASP, 4 runs (99 to 102 atoms): 567 to 594 s each on 16 vCPUs (AMD EPYC, Intel Xeon)."]}